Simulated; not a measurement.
{"material": "amorphous Si₆₃Al₂₁Y₁₀B₆ oxynitride with 46% N", "family": "silicate glasses and oxynitrides", "design": {"base": "Si", "second": "Y", "second_percent": 10, "third": "B", "third_percent": 6, "fourth": "Al", "fourth_percent": 21, "nitrogen": 46}, "nominal_atomic_percent": {"Al": 8.48, "B": 2.42, "N": 27.42, "O": 32.19, "Si": 25.45, "Y": 4.04}, "method": "One cell of this glass, which learned potentials quenched from the melt and DFT then relaxed. One cell's values scatter about the glass's. Springs kept the hot anions from pairing. So fast a quench leaves more disorder than a real glass has, and the composition may really crystallise or unmix. VASP then calculated the cells in r²SCAN+rVV10 at one k-point, without spin. A cell counts as relaxed if no force is over 0.15 eV/Å. A learned potential proposes how the ions follow a strain or a field, and directions in which it slides are pinned. That can leave one cell's modulus a fifth too high. The moduli are Voigt's averages, an upper bound. Neighbours are counted within 1.32 times the cation's usual distance to its three nearest anions, and their means are over the cations. The mean bond length averages each kind of bond's median. The formation energy is from the elements' crystals and molecules, whose runs had their own cutoff and k-meshes, with no correction. The electrons' responses are plain r²SCAN's. The spectrum is of independent electrons on a finer mesh, with the empty bands raised by HSE06's shift. Tauc's line is fitted where α is 30,000 to 200,000 per cm, and no gap is given where it ends well below the cells' lowest transitions. The index is at 633 nm, from ε∞ in a finite field, with that spectrum's dispersion.", "check_against_measurements": {"summary": "Against measurements on dense films and bulk glasses of oxides and oxynitrides, this method's mean error, and its root-mean-square error in a change, were: density 1% low and 5% (45 cases); Young's modulus 18% low and 21% (29 cases); index 1% high and 3% (34 cases); dielectric constant κ 3% low and 37% (76 cases); Tauc gap 13% low and 23% (31 cases, and 1 with no value). Over amorphous materials of all sorts, they were 1% high and 2% for 50 bond lengths, and 1% high and 13% for 53 coordination numbers. No formation energy or thermal conductivity was compared.", "properties": {"density": {"bar": "met", "least_change_taken_as_resolved": "12%"}, "Young's modulus": {"bar": "missed, with an error in a change of 21% (23% among films), against a bar of 11% and 64% for predicting no change", "least_change_taken_as_resolved": "26%"}, "refractive index": {"bar": "missed, with an error in a change of 4.1% among films, against a bar of 3.5% and 19% for predicting no change", "least_change_taken_as_resolved": "7%"}, "dielectric constant κ": {"bar": "missed, with an error in a change of 37% (45% among films), against a bar of 15% and 90% for predicting no change", "least_change_taken_as_resolved": "45%"}, "Tauc gap": {"bar": "missed, with an error in a change of 23%, against a bar of 9% and 39% for predicting no change", "least_change_taken_as_resolved": "26%"}, "mean bond length": {"bar": "missed, with an error in a change of 2.7% among films, against a bar of 2% and 22% for predicting no change", "least_change_taken_as_resolved": "4%"}, "mean coordination number": {"bar": "missed, with an error in a change of 13% (15% among films), against a bar of 10% and 69% for predicting no change", "least_change_taken_as_resolved": "17%"}}}, "caution": "Some of these results are doubtful; see the notes after them.", "atoms_in_the_cell": {"Al": 9, "B": 2, "N": 27, "O": 32, "Si": 25, "Y": 4}, "density_g_per_cm3": 3.18, "youngs_modulus_gpa": 156.937, "mean_coordination": 4.325, "mean_bond_length_angstrom": 1.81, "formation_energy_ev_per_atom": -2.127, "bulk_modulus_gpa": 116.412, "shear_modulus_gpa": 61.529, "failures": [], "structure_from_the_learned_potential": {"cubic_cell_side_angstrom": 10.497, "positions_angstrom": {"Al": [[0.2, 0.972, 10.324], [8.319, 10.23, 8.349], [3.74, 5.351, 8.734], [4.658, 2.31, 2.981], [4.019, 7.236, 1.002], [5.133, 7.333, 8.65], [8.898, 9.15, 0.611], [10.125, 0.649, 2.403], [10.257, 1.953, 7.741]], "B": [[1.133, 2.702, 2.125], [8.589, 9.095, 3.417]], "N": [[0.165, 3.739, 8.306], [7.038, 7.357, 6.117], [1.608, 1.748, 9.162], [0.028, 2.562, 1.215], [1.498, 7.303, 4.801], [4.71, 3.301, 1.38], [2.066, 9.001, 2.742], [7.695, 3.311, 1.565], [0.91, 4.131, 4.777], [3.108, 3.806, 7.849], [5.448, 3.026, 6.665], [1.262, 1.641, 3.22], [3.907, 0.676, 2.521], [8.588, 8.709, 9.373], [0.284, 1.486, 5.938], [8.07, 8.557, 2.193], [6.352, 2.404, 3.932], [9.134, 6.284, 8.001], [9.963, 9.555, 3.685], [6.479, 4.897, 5.447], [1.265, 0.031, 1.06], [5.202, 8.669, 1.613], [7.738, 4.029, 8.016], [4.134, 1.026, 8.049], [2.363, 7.659, 0.381], [3.283, 7.161, 8.127], [2.761, 1.921, 5.785]], "O": [[6.252, 1.102, 1.504], [6.871, 0.728, 8.883], [9.49, 8.317, 6.782], [10.108, 5.455, 2.841], [4.701, 0.208, 10.39], [3.555, 5.736, 1.946], [2.725, 9.588, 9.423], [2.607, 4.451, 10.147], [5.14, 9.195, 5.601], [8.464, 1.753, 7.37], [10.008, 0.398, 8.686], [7.49, 10.004, 6.765], [6.286, 6.993, 3.567], [8.749, 3.664, 4.187], [0.749, 7.91, 8.742], [5.526, 9.017, 8.553], [4.173, 3.634, 4.192], [4.337, 6.509, 5.203], [1.874, 9.904, 4.946], [8.757, 2.328, 9.789], [8.73, 1.38, 3.239], [10.359, 8.151, 0.991], [9.281, 5.957, 5.272], [4.685, 6.374, 10.092], [6.915, 6.531, 1.141], [9.271, 0.304, 0.837], [6.247, 2.869, 9.729], [5.442, 5.619, 7.916], [7.615, 9.408, 4.403], [1.943, 10.188, 7.328], [2.131, 3.646, 2.087], [9.255, 4.75, 10.297]], "Si": [[8.697, 6.891, 6.423], [7.496, 2.398, 8.684], [2.288, 0.234, 2.469], [6.697, 9.001, 5.767], [5.616, 3.495, 4.998], [5.969, 6.459, 5.047], [9.245, 4.704, 8.557], [9.108, 3.258, 0.584], [6.345, 4.48, 7.138], [9.689, 7.868, 8.403], [1.787, 3.442, 8.871], [1.73, 0.568, 6.024], [5.038, 10.406, 1.452], [1.313, 2.547, 4.899], [6.182, 2.669, 0.833], [5.319, 0.089, 8.91], [9.924, 4.812, 4.302], [1.376, 8.751, 1.204], [3.357, 4.288, 1.176], [1.013, 8.717, 4.066], [2.616, 0.469, 8.635], [3.876, 2.475, 7.076], [6.543, 7.74, 2.129], [7.837, 2.749, 3.189], [2.289, 8.008, 9.228]], "Y": [[3.194, 8.228, 6.035], [9.019, 6.371, 1.345], [8.685, 0.733, 5.32], [2.603, 5.542, 4.066]]}}, "structure_relaxed_by_dft": {"cubic_cell_side_angstrom": 10.493, "positions_angstrom": {"Al": [[0.177, 0.98, 10.314], [8.314, 10.224, 8.338], [3.742, 5.344, 8.737], [4.666, 2.308, 2.985], [4.014, 7.235, 1.011], [5.131, 7.327, 8.66], [8.884, 9.144, 0.605], [10.125, 0.64, 2.402], [10.267, 1.944, 7.743]], "B": [[1.131, 2.713, 2.12], [8.58, 9.1, 3.413]], "N": [[0.174, 3.737, 8.293], [7.039, 7.364, 6.097], [1.602, 1.742, 9.154], [0.041, 2.563, 1.198], [1.498, 7.294, 4.801], [4.711, 3.304, 1.383], [2.059, 9.008, 2.74], [7.703, 3.318, 1.568], [0.91, 4.127, 4.779], [3.124, 3.796, 7.866], [5.456, 3.019, 6.674], [1.26, 1.643, 3.213], [3.905, 0.68, 2.523], [8.567, 8.698, 9.365], [0.283, 1.48, 5.931], [8.054, 8.559, 2.193], [6.357, 2.404, 3.934], [9.14, 6.282, 7.969], [9.956, 9.543, 3.69], [6.476, 4.896, 5.45], [1.266, 0.04, 1.045], [5.194, 8.667, 1.61], [7.745, 4.023, 8.013], [4.131, 1.017, 8.05], [2.352, 7.641, 0.387], [3.281, 7.145, 8.128], [2.757, 1.918, 5.799]], "O": [[6.245, 1.114, 1.505], [6.868, 0.73, 8.883], [9.486, 8.336, 6.775], [10.094, 5.413, 2.812], [4.695, 0.205, 10.389], [3.561, 5.744, 1.959], [2.724, 9.567, 9.42], [2.604, 4.455, 10.154], [5.128, 9.208, 5.59], [8.464, 1.746, 7.373], [10.001, 0.387, 8.679], [7.474, 10.01, 6.761], [6.261, 6.987, 3.559], [8.753, 3.645, 4.213], [0.738, 7.906, 8.754], [5.532, 9.007, 8.556], [4.176, 3.626, 4.201], [4.332, 6.503, 5.216], [1.872, 9.9, 4.944], [8.769, 2.321, 9.791], [8.735, 1.377, 3.23], [10.348, 8.156, 0.995], [9.275, 5.977, 5.234], [4.677, 6.363, 10.097], [6.912, 6.523, 1.142], [9.269, 0.295, 0.84], [6.258, 2.877, 9.723], [5.447, 5.624, 7.917], [7.598, 9.434, 4.396], [1.946, 10.172, 7.332], [2.137, 3.658, 2.101], [9.259, 4.755, 10.277]], "Si": [[8.698, 6.902, 6.398], [7.505, 2.397, 8.682], [2.282, 0.247, 2.466], [6.688, 9.007, 5.756], [5.623, 3.488, 5.006], [5.967, 6.453, 5.044], [9.252, 4.705, 8.537], [9.116, 3.266, 0.584], [6.349, 4.48, 7.144], [9.675, 7.867, 8.396], [1.789, 3.438, 8.869], [1.727, 0.56, 6.031], [5.035, 10.403, 1.457], [1.316, 2.54, 4.892], [6.185, 2.683, 0.832], [5.314, 0.089, 8.907], [9.922, 4.806, 4.297], [1.375, 8.755, 1.196], [3.362, 4.296, 1.184], [1.014, 8.711, 4.066], [2.617, 0.459, 8.644], [3.882, 2.468, 7.077], [6.534, 7.739, 2.131], [7.841, 2.748, 3.189], [2.284, 7.986, 9.229]], "Y": [[3.192, 8.224, 6.032], [9.014, 6.367, 1.327], [8.66, 0.756, 5.325], [2.602, 5.538, 4.063]]}}, "notes_on_the_results": {"known_limit": "Over the 6 cells of amorphous Si₆₃Al₂₁Y₁₀B₆ oxynitride with 46% N, 4 of the 15 B atoms have only two neighbours. The learned potential's fast quench often leaves such atoms, so boron's coordination here, and the properties that depend on it, needn't be a real glass's."}, "run_times": ["melt and quench on the learned potential PET-MAD-S 1.6 (with VASP's single points, to correct its pressure), 6 runs (99 to 104 atoms): 4,970 to 6,312 s each on 4 vCPUs (AMD EPYC).", "r²SCAN+rVV10 relaxation in VASP, 6 runs (99 to 104 atoms): 220 to 510 s each on 16 vCPUs (AMD EPYC, Intel Xeon).", "r²SCAN response to a field in VASP, 4 runs (99 to 104 atoms): 779 to 1,923 s each on 16 vCPUs (AMD EPYC, Intel Xeon).", "r²SCAN+rVV10 force constants in VASP, 4 runs (99 to 104 atoms): 449 to 936 s each on 16 vCPUs (AMD EPYC).", "r²SCAN+rVV10 elastic constants in VASP, 6 runs (99 to 104 atoms): 577 to 1,090 s each on 16 vCPUs (AMD EPYC, Intel Xeon).", "HSE06 levels in VASP, 4 runs (99 to 104 atoms): 141 to 313 s each on 16 vCPUs (AMD EPYC).", "r²SCAN optical spectrum in VASP, 4 runs (99 to 104 atoms): 543 to 1,032 s each on 16 vCPUs (AMD EPYC)."]}